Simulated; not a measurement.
{"formula": "W3O8", "space_group": "P2/c", "property": "band gap and magnetic moments under pressure", "method": {"name": "r²SCAN+U (U = 3 eV on W), from cells of slightly less and more volume with the shape and atoms relaxed, at 0 K", "program": "dft", "known_error": "In our tests of r²SCAN on nine mostly stiff crystals without moments, the gap's dE/d ln V was on average 1.0 eV from the measured one and its dE/dP 7 meV per GPa, though a soft crystal's error per GPa can be many times that, and those tests say nothing of a magnet's slopes."}, "notes": ["The slopes leave out spin–orbit coupling, which can change them.", "The remaining notes are on the crystal's structure and ground state.", "The gap in r²SCAN+U may be too narrow, but a U on Mo or W can also open a gap in a crystal that is really a metal.", "The magnetic orders were compared without spin–orbit coupling, which is strong on W, and can change which is lowest.", "r²SCAN+U can choose the wrong magnetic order, or give one to a crystal that really has none."], "caution": "Some of these results are doubtful; see the notes after them.", "structure": {"cell": {"a": 4.915, "b": 5.794, "c": 10.591, "beta": 117.16}, "sites": [["W", "2e", 0, 0.162, 0.25], ["W", "4g", 0.2499, 0.3222, 0.987], ["O", "4g", 0.0017, 0.0972, 0.8782], ["O", "4g", 0.0228, 0.3928, 0.1054], ["O", "4g", 0.4536, 0.1589, 0.3707], ["O", "4g", 0.4522, 0.392, 0.8894]], "relaxed_in": "r²SCAN+U (U = 3 eV on W)", "starting_structure": "a calculated one from the Materials Project"}, "values": {"gap_slope_with_pressure_meV_per_GPa": null, "gap_slope_with_log_volume_eV": null, "least_direct_gap_slope_with_log_volume_eV": -0.06, "log_moment_slope_with_log_volume": 0.18, "hydrostatic_bulk_modulus_GPa": 131}, "ground_state": {"method": "r²SCAN+U", "program": "dft", "energy_above_hull_meV_per_atom": 88, "band_gap_eV": 1.53, "band_gap_with_spin_orbit_eV": 1.47, "magnetic_order": "antiferromagnetic"}, "notes_on_the_results": {"notes": ["With 2% less and more volume (steps of 0.02 in ln V), and the shape and atoms relaxed, in the same magnetic order, the pressure changes by +2.69 and −2.53 GPa, which is a bulk modulus of 131 GPa. Each 1% of volume changes a by 0.43%, b by 0.27% and c by 0.41%, and the angles too.", "The r²SCAN+U gap changes by −17 meV when squeezed and by 0 meV when stretched. Those make no single slope, as the bottom of the conduction bands moves to another k-point when squeezed. The squeezed side alone gives a dE/d ln V of 0.84 eV and the stretched side −0.02, and neither counts as a result.", "The least direct gap changes by −2 meV when squeezed and by −5 meV when stretched, so its dE/d ln V is −0.06 eV and its dE/dP is 0.4 meV per GPa. The two sides differ, so that slope is rough.", "The integral of the spin density's size, which is 0.19 μB per atom, changes by −0.33% when squeezed and by +0.39% when stretched, so d ln m/d ln V is 0.18.", "A slope of under 1 eV in the volume is within the method's error, so even its sign is unsure.", "The remaining notes are on the crystal's structure and ground state.", "Another structure of this formula, one from the Materials Project in space group Cmmm, lies 73 meV per atom below the crystal.", "Another structure of this formula, one from the Materials Project in space group Pbam, lies 61 meV per atom below the crystal."]}, "run_times": {"this_property": ["r²SCAN+U relaxation in a fixed cell, 7 runs (44 atoms, 72 k-points, spin-polarised): from 2.3 min to 6.1 min (both of those: 7 steps) on 16 vCPUs (Intel Xeon), summing to 24 min.", "r²SCAN+U single point with band energies, 3 runs (44 atoms, 72 k-points, spin-polarised): from 32 s (bands at 29 k-points) to 2.1 min (bands at 30 k-points) on 16 vCPUs, summing to 4.4 min.", "Together these used 7.6 vCPU-hours."]}}